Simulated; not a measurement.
{"formula": "C9H9Br2CuN2", "space_group": "C2/m", "property": "Bader charges", "method": {"name": "r²SCAN+rVV10, with Bader's analysis of the density", "program": "our DFT code", "known_error": "In our tests on over 100 crystals, our DFT code's and VASP's mean charges of an element differed by 0.01 e in the median, and by about 0.3 e at most, in perchlorates, where our DFT code's match a calculation with all the electrons."}, "notes": ["Sites are numbered by element in the order of the structure's list, and are given only where an element's atoms differ by 0.05 e or more.", "A Bader charge is not an oxidation state: in a salt it's usually smaller, and in an alloy it also counts how the atoms share the space.", "Our own script averages the atoms' charges, and gives any maximum of the density on a bond between two like atoms of a non-metal or metalloid to those atoms.", "The remaining notes are on the crystal's structure and ground state.", "r²SCAN binds monovalent Cu in halides too weakly against divalent Cu and the metal, by 0.3 to 0.5 eV for each Cu atom in our tests against measurement. So it makes the real CuCl, CuBr and CuI unstable, and halides with less Cu too stable.", "r²SCAN+rVV10 puts Cu's and Ag's filled d levels too high, so such a compound's gap is typically 0.6 to 1.1 eV too narrow, and can close."], "structure": {"cell": {"a": 15.306, "b": 6.165, "c": 10.927, "beta": 97.45}, "sites": [["N", "4i", 0.1091, 0, 0.5449], ["N", "4i", 0.2101, 0, 0.775], ["H", "4i", 0.0015, 0, 0.6405], ["H", "4i", 0.0926, 0, 0.8491], ["H", "4i", 0.1973, 0, 0.3585], ["H", "4i", 0.2167, 0, 0.9664], ["H", "4i", 0.3612, 0, 0.3711], ["H", "4i", 0.386, 0, 0.7662], ["H", "4i", 0.4531, 0, 0.5765], ["H", "8j", 0.1965, 0.3558, 0.0934], ["Cu", "4g", 0, 0.288, 0], ["C", "4i", 0.0729, 0, 0.6476], ["C", "4i", 0.1228, 0, 0.7649], ["C", "4i", 0.1984, 0, 0.5546], ["C", "4i", 0.2394, 0, 0.4465], ["C", "4i", 0.2523, 0, 0.671], ["C", "4i", 0.2618, 0, 0.8973], ["C", "4i", 0.3297, 0, 0.4547], ["C", "4i", 0.3443, 0, 0.6783], ["C", "4i", 0.3818, 0, 0.5704], ["Br", "4i", 0.0921, 0, 0.121], ["Br", "4i", 0.4252, 0, 0.1441]], "relaxed_in": "r²SCAN+rVV10", "starting_structure": "a measured one from the Crystallography Open Database"}, "values": {"mean_charges_e": {"N": -1.29, "H": 0.11, "Cu": 0.53, "C": 0.25, "Br": -0.61}, "charges_of_unlike_sites_e": {"N1": -1.24, "N2": -1.33, "H1": 0.15, "H2": 0.17, "H3": 0.11, "H4": 0.1, "H5": 0.08, "H6": 0.11, "H7": 0.07, "H8": 0.1, "C1": 0.65, "C2": 0.52, "C3": 0.54, "C4": -0.02, "C5": 0.39, "C6": 0.25, "C7": -0.03, "C8": 0.01, "C9": 0.0, "Br1": -0.64, "Br2": -0.58}, "mean_basin_volumes_Å3": {"N": 13.7, "H": 5.9, "Cu": 14.4, "C": 9.6, "Br": 36.0}}, "ground_state": {"method": "r²SCAN+rVV10", "program": "our DFT code", "energy_above_hull_meV_per_atom": 247, "magnetic_order": "none"}, "run_times": {"this_property": ["Our DFT code, r²SCAN+rVV10 single point with Bader charges (46 atoms, 72 k-points): 33 s on 16 vCPUs (AMD EPYC)."]}}